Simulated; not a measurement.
{"title": "SiH₂Cl₂(g) + Cl* → H* + SiHCl₃(g), at a surface Ge atom on Cl-covered Ge(001)-2×1", "sort": "exchange with a surface group", "process": "epitaxy on Ge from the vapour, or its doping, pretreatment or contamination", "equation": "SiH₂Cl₂(g) + Cl* → H* + SiHCl₃(g)", "surface": "Cl-covered Ge(001)-2×1: rows of dimers, eight to a cell. Each dangling bond bears Cl. The site is a surface Ge atom. In the equation, * marks a group on the surface.", "molecules": ["dichlorosilane"], "series": [{"series": "exchange with a surface group, as the reaction changes (crystal: Ge; face: (001)-2×1; cover of the other sites: Cl; at a surface Ge atom)", "what_changes": "the reaction", "here": "SiH₂Cl₂(g) + Cl* → H* + SiHCl₃(g)"}, {"series": "exchange with a surface group, as the crystal changes (reaction: SiH₂Cl₂(g) + Cl* → H* + SiHCl₃(g); face: (001)-2×1; cover of the other sites: Cl)", "what_changes": "the crystal", "here": "Ge, at a surface Ge atom"}, {"series": "exchange with a surface group, as the face changes (reaction: SiH₂Cl₂(g) + Cl* → H* + SiHCl₃(g); crystal: Ge; cover of the other sites: Cl; at a surface Ge atom)", "what_changes": "the face", "here": "(001)-2×1"}, {"series": "exchange with a surface group, as the site's atoms change (reaction: SiH₂Cl₂(g) + Cl* → H* + SiHCl₃(g); crystal: Ge; face: (001)-2×1; cover of the other sites: Cl)", "what_changes": "the site's atoms", "here": "at a surface Ge atom"}], "method": {"slab": "The slab has 7 atomic layers, and was built at the bulk's r²SCAN+rVV10 lattice constants. Its lowest two layers are held, as is the underside's ending of H. The top's reconstruction and cover were chosen, and weren't tested against others. For this record DFT relaxed all but the 64 held atoms of the slab's 160 (Ge₁₁₂H₃₂Cl₁₆), in a periodic cell of 16.00 by 16.00 Å at 90° (2.56 nm²) that is 27.5 Å high.", "dft": "Plane-wave PAW DFT in our DFT code, with a cutoff of 510 eV (around which the plane waves fade out), the single k-point (0.25, 0.25), Gaussian smearing of 0.02 eV and a dipole correction. Each gas is one molecule in a box, at the same cutoff. Structures were converged on r²SCAN+rVV10's own forces, to 0.03 eV/Å unless a doubt says otherwise, by our optimiser, in which a learned potential only chooses the next point. Each energy is then a single point with a search for lower electronic states, magnetic ones included. The values in HSE06-D3(BJ), rev-vdW-DF2, RPBE and ωB97M-V are such single points on r²SCAN+rVV10's structures, and not those methods' own minima or saddles. RPBE has no dispersion term, so can put a state that dispersion binds, as it does a large adsorbed molecule, far too high.", "search": "Paths were searched with the potential PET-MAD (PET-MAD-S 1.6, learned from r²SCAN without spin), with D3(BJ) added. From 1 choice of reacting atoms it relaxed 121 poses with the bonds half made, tried to climb from 14 of them to saddles, and drove the bonds from 10 other starts, and found 11 paths, repeats included. 2 of the lowest paths were then tried in DFT. The record gives one that runs downhill from the gas if there is one, and otherwise the lowest, preferring those without side reactions. Each saddle has a negative curvature in DFT, and was followed down on both sides. A lower path, or another reaction altogether, may exist. Any barrier between the gas and the path's start wasn't searched for in DFT.", "clusters": "A value “on a cluster” is the slab's in ωB97M-V, plus the named method's less ωB97M-V's on H11Cl3Ge4Si, which is cut from each structure around the reacting atoms, with H on its 9 cut bonds. A gas is its own cluster. Those runs are our DFT code's, all-electron and scalar-relativistic, with the functionals in x2c-TZVPPall with added diffuse functions, and with no counterpoise correction. CCSD(T) is on restricted Hartree–Fock orbitals, with a frozen core and frozen natural orbitals, in x2c-TZVPPall, and MP2 adds the step to x2c-QZVPPall with diffuse functions, without extrapolating. Whatever the cluster leaves out, such as most of a molecule's binding by dispersion, stays the hybrid's. As a test of the cut, the change from r²SCAN+rVV10 to ωB97M-V in the barrier differs by 0.06 eV between cluster and slab, or 5% of that value.", "zero_point_terms": "They are harmonic, from the vibrations of 10 atoms at and around the reacting bonds, with all the others held. Each is for r²SCAN+rVV10's own states, and needn't suit a method whose value is between others.", "warnings": "The optimiser's points go through the program's interface for dynamics, which can warn of a trajectory's energy whenever the search jumps to an unrelated structure. A real change of electronic state at a given structure shows against its single point, and is then listed as a doubt."}, "known_errors": ["This sort of step hasn't been checked against measurements. Where 17 of our saddles' energies from the gas were set against experiments, mostly for small molecules on silicon and metals, r²SCAN+rVV10 was off by 0.38 eV on average (70% of their mean size), and too low in 16. On the same structures the error was 0.30 eV (55%) in rev-vdW-DF2, 0.28 eV (51%) in RPBE.", "In 94 random steps of this kind, a second search with two to four times the tries found a path more than 0.1 eV lower, or one with no barrier, in 6, where barriers averaged 1.0 eV. Six slower ones hadn't ended, and neither search can find a mechanism that wasn't among its routes.", "On our structures, mostly of non-metals, VASP's single points repeated 133 of r²SCAN+rVV10's barriers to 0.008 eV on average (1% of their mean size), and 159 reaction energies to 0.012 eV (1%). A finer k-mesh moved such values by under 0.01 eV on average (under 1%), and by 0.17 eV at most.", "Energies are electronic ones, extrapolated to no smearing, with no zero-point, thermal or entropy terms and no spin–orbit coupling. They hold for this slab and coverage, and the slab's size wasn't varied for this case."], "reacting_bonds": {"site_and_mechanism": "the two bonds swap partners", "bonds_to_form": ["H164–Ge11", "Si161–Cl159"], "bonds_to_break": ["H164–Si161", "Ge11–Cl159"]}, "outcome": "One saddle was found on the path.", "values": [{"quantity": "barrier", "definition": "The energy of the saddle less that of the path's start.", "eV": {"r²SCAN+rVV10": 1.33, "CCSD(T) on a cluster": 1.5, "HSE06-D3(BJ)": 1.31, "rev-vdW-DF2": 1.25, "RPBE": 1.89, "ωB97M-V": 1.42}, "agreement": "The slab's 4 methods with dispersion span 0.17 eV, or 13% of r²SCAN+rVV10's value.", "zero_point_term_to_add_eV": {"r²SCAN+rVV10": -0.04}}, {"quantity": "saddle's energy from the gas", "definition": "The energy of the saddle less that of the reactants apart. It's negative where the saddle lies below the gas's level.", "eV": {"r²SCAN+rVV10": 1.09, "CCSD(T) on a cluster": 1.22, "HSE06-D3(BJ)": 0.99, "rev-vdW-DF2": 1.03, "RPBE": 2.13, "ωB97M-V": 1.14}, "agreement": "The slab's 4 methods with dispersion agree on the sign, and span 0.15 eV, or 14% of r²SCAN+rVV10's value. RPBE, without dispersion, has the same sign as r²SCAN+rVV10.", "zero_point_term_to_add_eV": {"r²SCAN+rVV10": -0.02}}, {"quantity": "reverse barrier", "definition": "The energy of the saddle less that of the path's end.", "eV": {"r²SCAN+rVV10": 1.55, "CCSD(T) on a cluster": 1.84, "HSE06-D3(BJ)": 1.5, "rev-vdW-DF2": 1.35, "RPBE": 1.61, "ωB97M-V": 1.75}, "agreement": "The slab's 4 methods with dispersion span 0.40 eV, or 26% of r²SCAN+rVV10's value.", "zero_point_term_to_add_eV": {"r²SCAN+rVV10": -0.04}}, {"quantity": "largest rise", "definition": "Each method's own largest rise from one state to a later one, between the reactants and the products, among the states that it calculated. In r²SCAN+rVV10 it's from the path's start to the saddle.", "eV": {"r²SCAN+rVV10": 1.33, "CCSD(T) on a cluster": 1.5, "HSE06-D3(BJ)": 1.31, "rev-vdW-DF2": 1.25, "RPBE": 2.13, "ωB97M-V": 1.42}, "agreement": "The slab's 4 methods with dispersion span 0.17 eV, or 13% of r²SCAN+rVV10's value.", "zero_point_term_to_add_eV": {"r²SCAN+rVV10": -0.04}}, {"quantity": "adsorption energy", "definition": "The energy of the path's start less that of the reactants apart. It's negative where the gas binds, before it reacts. Only places near the reacting sites were searched.", "eV": {"r²SCAN+rVV10": -0.24, "CCSD(T) on a cluster": -0.28, "HSE06-D3(BJ)": -0.32, "rev-vdW-DF2": -0.21, "RPBE": 0.24, "ωB97M-V": -0.29}, "agreement": "The slab's 4 methods with dispersion agree on the sign, and span 0.11 eV, or 46% of r²SCAN+rVV10's value. RPBE, without dispersion, has the opposite sign to r²SCAN+rVV10.", "zero_point_term_to_add_eV": {"r²SCAN+rVV10": 0.02}}, {"quantity": "reaction energy", "definition": "The energy of the products apart less that of the reactants apart. It's negative where the step releases energy. The surface after was relaxed from this path's end, and may not be in its lowest form.", "eV": {"r²SCAN+rVV10": -0.32, "CCSD(T) on a cluster": -0.36, "HSE06-D3(BJ)": -0.26, "rev-vdW-DF2": -0.25, "RPBE": -0.37, "ωB97M-V": -0.35}, "agreement": "The slab's 4 methods with dispersion agree on the sign, and span 0.10 eV, or 31% of r²SCAN+rVV10's value. RPBE, without dispersion, has the same sign as r²SCAN+rVV10.", "zero_point_term_to_add_eV": {"r²SCAN+rVV10": -0.01}}, {"quantity": "reaction energy before anything leaves", "definition": "The energy of the path's end less that of the reactants apart.", "eV": {"r²SCAN+rVV10": -0.46, "CCSD(T) on a cluster": -0.62, "HSE06-D3(BJ)": -0.51, "rev-vdW-DF2": -0.32, "RPBE": 0.52, "ωB97M-V": -0.62}, "agreement": "The slab's 4 methods with dispersion agree on the sign, and span 0.30 eV, or 65% of r²SCAN+rVV10's value. RPBE, without dispersion, has the opposite sign to r²SCAN+rVV10.", "zero_point_term_to_add_eV": {"r²SCAN+rVV10": 0.01}}, {"quantity": "desorption energy of what leaves", "definition": "The energy of the products apart less that of the path's end. It includes the surface's relaxation afterwards, and no barrier to it was searched for.", "eV": {"r²SCAN+rVV10": 0.14, "CCSD(T) on a cluster": 0.26, "HSE06-D3(BJ)": 0.25, "rev-vdW-DF2": 0.07, "RPBE": -0.89, "ωB97M-V": 0.26}, "agreement": "The slab's 4 methods with dispersion agree on the sign, and span 0.19 eV, or 136% of r²SCAN+rVV10's value. RPBE, without dispersion, has the opposite sign to r²SCAN+rVV10.", "zero_point_term_to_add_eV": {"r²SCAN+rVV10": -0.02}}], "rate_constants": {"about": "log₁₀ of rates in s⁻¹ over one saddle at one site, by harmonic transition-state theory. Each takes its method's energies, and r²SCAN+rVV10's quantum vibrations of the atoms that the zero-point terms cover, with those under 50 cm⁻¹ raised to that. The spread is that of the methods with dispersion. It isn't the whole error, since tunnelling, other paths, anharmonic motion and the other atoms' entropy are left out. None is given where a barrier is too low for the theory, or from a molecule that the method binds by under 3kT. They haven't been checked against measurements, and aren't rates of growth or etching.", "tables": [{"of": "From the gas over the saddle. It's for a free site and an ideal gas at 1 Torr, and holds while adsorbed molecules mostly desorb again. None is given where they would mostly fill the site.", "rates": [{"celsius": 300, "log10_per_second": {"r²SCAN+rVV10": -8.8, "CCSD(T) on a cluster": -9.9, "HSE06-D3(BJ)": -7.9, "rev-vdW-DF2": -8.3, "RPBE": -17.9, "ωB97M-V": -9.2}, "spread_in_decades": 2.0}, {"celsius": 400, "log10_per_second": {"r²SCAN+rVV10": -7.2, "CCSD(T) on a cluster": -8.2, "HSE06-D3(BJ)": -6.5, "rev-vdW-DF2": -6.8, "RPBE": -15.0, "ωB97M-V": -7.6}, "spread_in_decades": 1.7}, {"celsius": 500, "log10_per_second": {"r²SCAN+rVV10": -6.1, "CCSD(T) on a cluster": -7.0, "HSE06-D3(BJ)": -5.5, "rev-vdW-DF2": -5.7, "RPBE": -12.9, "ωB97M-V": -6.4}, "spread_in_decades": 1.5}]}, {"of": "From the path's start over the saddle. The molecule can desorb instead, so this doesn't rank gases by how readily they react.", "rates": [{"celsius": 300, "log10_per_second": {"r²SCAN+rVV10": 0.7, "CCSD(T) on a cluster": -0.8, "HSE06-D3(BJ)": 0.8, "rev-vdW-DF2": 1.4, "RPBE": null, "ωB97M-V": -0.1}, "spread_in_decades": 2.2}, {"celsius": 400, "log10_per_second": {"r²SCAN+rVV10": 2.4, "CCSD(T) on a cluster": 1.1, "HSE06-D3(BJ)": 2.5, "rev-vdW-DF2": 3.0, "RPBE": null, "ωB97M-V": 1.7}, "spread_in_decades": 1.9}, {"celsius": 500, "log10_per_second": {"r²SCAN+rVV10": 3.6, "CCSD(T) on a cluster": 2.5, "HSE06-D3(BJ)": 3.7, "rev-vdW-DF2": null, "RPBE": null, "ωB97M-V": 3.0}}]}, {"of": "Backwards from the path's end over the saddle. The molecule can desorb instead, so this doesn't rank gases by how readily they react.", "rates": [{"celsius": 300, "log10_per_second": {"r²SCAN+rVV10": null, "CCSD(T) on a cluster": -3.2, "HSE06-D3(BJ)": -0.2, "rev-vdW-DF2": null, "RPBE": null, "ωB97M-V": -2.4}}, {"celsius": 400, "log10_per_second": {"r²SCAN+rVV10": null, "CCSD(T) on a cluster": -0.8, "HSE06-D3(BJ)": 1.7, "rev-vdW-DF2": null, "RPBE": null, "ωB97M-V": -0.1}}, {"celsius": 500, "log10_per_second": {"r²SCAN+rVV10": null, "CCSD(T) on a cluster": 1.0, "HSE06-D3(BJ)": 3.2, "rev-vdW-DF2": null, "RPBE": null, "ωB97M-V": 1.5}}]}]}, "states": {"about": "All of these are r²SCAN+rVV10's, unless a key names another method. An atom's number is its place in the cell, and a bonded neighbour is any atom within about 1.3 times the sum of the covalent radii, which at a saddle can be a mere contact. Energies count from the surface before the step, with any arriving gas far away. An imaginary wavenumber is from DFT's curvature along a direction that the optimiser's model gave, so its size is a lower limit. Stiff vibrations are the harmonic ones above 1300 cm⁻¹, of the atoms around the reacting bonds alone. Bader's charges are left out where their basins were doubtful, and on a slab with covalent bonds between like atoms, where their signs can mislead. Löwdin's are on another scale, and are too positive by the electrons that their orbitals miss, as their mean shows. A slab's gap and edges are those of the whole thin slab at its k-points, surface states and underside included, so they aren't the material's own. Those points omit Γ, so they can overstate even the slab's gap, and serve only to compare states. Where a molecule has no bound empty level, its LUMO is a state of its box. The dipole is the whole cell's, and is positive where its positive end is on top.", "in_order": [{"state": "the surface before the step", "is": "a minimum", "lengths_Å": {"Ge11–Cl159": 2.15}, "bonded_neighbours_Å": {"Ge11": "Cl159 2.15, Ge23 2.45, Ge27 2.45, Ge12 2.52", "Cl159": "Ge11 2.15"}, "loewdin_charges_e": {"Ge11": 0.32, "Cl159": -0.19, "mean of all atoms": 0.03}, "gap_eV": {"r²SCAN+rVV10": 1.75, "HSE06-D3(BJ)": 2.15}, "band_edges_from_the_vacuum_eV": {"r²SCAN+rVV10": {"highest_filled": -6.6, "lowest_empty": -4.85}, "HSE06-D3(BJ)": {"highest_filled": -6.86, "lowest_empty": -4.71}}, "dipole_e_Å": -2.05}, {"state": "the arriving gas", "is": "a molecule of SiH₂Cl₂", "lengths_Å": {"H164–Si161": 1.47}, "stiff_vibrations_per_cm": [2268, 2280], "bonded_neighbours_Å": {"Si161": "H164 1.47, H165 1.47, Cl162 2.04, Cl163 2.04", "H164": "Si161 1.47"}, "loewdin_charges_e": {"Si161": 0.97, "H164": -0.08, "mean of all atoms": 0.07}, "homo_lumo_gap_eV": {"r²SCAN+rVV10": 7.38, "HSE06-D3(BJ)": 8.03}}, {"state": "the path's start", "is": "a minimum", "energy_eV": -0.24, "lengths_Å": {"H164–Ge11": 3.82, "Si161–Cl159": 3.55, "H164–Si161": 1.47, "Ge11–Cl159": 2.16}, "stiff_vibrations_per_cm": [2270, 2294], "bonded_neighbours_Å": {"Ge11": "Cl159 2.16, Ge27 2.45, Ge23 2.45, Ge12 2.53", "Cl159": "Ge11 2.16", "Si161": "H164 1.47, H165 1.47, Cl162 2.04, Cl163 2.04", "H164": "Si161 1.47"}, "loewdin_charges_e": {"Ge11": 0.32, "Cl159": -0.19, "Si161": 0.94, "H164": -0.11, "mean of all atoms": 0.03}, "gap_eV": {"r²SCAN+rVV10": 1.74, "HSE06-D3(BJ)": 2.15}, "dipole_e_Å": -2.24}, {"state": "the saddle", "is": "a saddle", "energy_eV": 1.09, "lengths_Å": {"H164–Ge11": 1.71, "Si161–Cl159": 2.55, "H164–Si161": 1.65, "Ge11–Cl159": 2.75}, "angles_deg": {"Si161–H164–Ge11": 141, "Cl159–Ge11–H164": 68, "H164–Si161–Cl159": 74, "Ge11–Cl159–Si161": 73}, "imaginary_wavenumber_per_cm": 111, "stiff_vibrations_per_cm": [1538, 2322], "bonded_neighbours_Å": {"Ge11": "H164 1.71, Ge27 2.44, Ge23 2.44, Ge12 2.54, Cl159 2.75", "Cl159": "Si161 2.55, Ge11 2.75", "Si161": "H165 1.46, H164 1.65, Cl163 2.02, Cl162 2.06, Cl159 2.55", "H164": "Si161 1.65, Ge11 1.71"}, "loewdin_charges_e": {"Ge11": 0.28, "Cl159": -0.41, "Si161": 1.01, "H164": -0.1, "mean of all atoms": 0.03}, "gap_eV": {"r²SCAN+rVV10": 1.46, "HSE06-D3(BJ)": 1.88}, "dipole_e_Å": -1.95}, {"state": "the path's end", "is": "a minimum", "energy_eV": -0.46, "lengths_Å": {"H164–Ge11": 1.52, "Si161–Cl159": 2.05, "H164–Si161": 2.97, "Ge11–Cl159": 3.57}, "stiff_vibrations_per_cm": [2139, 2308], "bonded_neighbours_Å": {"Ge11": "H164 1.52, Ge23 2.44, Ge27 2.44, Ge12 2.48", "Cl159": "Si161 2.05", "Si161": "H165 1.46, Cl163 2.02, Cl162 2.03, Cl159 2.05", "H164": "Ge11 1.52"}, "loewdin_charges_e": {"Ge11": 0.13, "Cl159": -0.23, "Si161": 1.06, "H164": 0.0, "mean of all atoms": 0.03}, "gap_eV": {"r²SCAN+rVV10": 1.75, "HSE06-D3(BJ)": 2.15}, "dipole_e_Å": -1.84}, {"state": "the surface after the step", "is": "a minimum", "lengths_Å": {"H164–Ge11": 1.53}, "stiff_vibrations_per_cm": [2105], "bonded_neighbours_Å": {"Ge11": "H164 1.53, Ge27 2.44, Ge23 2.44, Ge12 2.50", "H164": "Ge11 1.53"}, "loewdin_charges_e": {"Ge11": 0.12, "H164": 0.03, "mean of all atoms": 0.03}, "gap_eV": {"r²SCAN+rVV10": 1.75, "HSE06-D3(BJ)": 2.15}, "band_edges_from_the_vacuum_eV": {"r²SCAN+rVV10": {"highest_filled": -6.54, "lowest_empty": -4.79}, "HSE06-D3(BJ)": {"highest_filled": -6.8, "lowest_empty": -4.65}}, "dipole_e_Å": -1.96}, {"state": "the leaving gas", "is": "a molecule of SiHCl₃", "lengths_Å": {"Si161–Cl159": 2.03}, "stiff_vibrations_per_cm": [2301], "bonded_neighbours_Å": {"Cl159": "Si161 2.03", "Si161": "H165 1.47, Cl159 2.03, Cl162 2.03, Cl163 2.03"}, "loewdin_charges_e": {"Cl159": -0.22, "Si161": 1.09, "mean of all atoms": 0.07}, "homo_lumo_gap_eV": {"r²SCAN+rVV10": 7.45, "HSE06-D3(BJ)": 8.21}}]}, "structures": {"about": "Positions in Å of the reacting groups and the atoms that hold them, with the vacuum along +z. The slab is periodic in its plane, so two bonded atoms may be printed a cell apart. The minima and saddles are r²SCAN+rVV10's.", "the path's start": "Ge11 8.74 8.01 15.33; Ge12 11.27 8.01 15.34; Ge23 8.09 6.00 14.09; Ge27 8.09 10.01 14.07; Cl159 7.92 8.09 17.33; Si161 9.56 6.05 19.72; Cl162 10.36 4.44 20.69; Cl163 10.21 7.78 20.58; H164 10.03 6.03 18.33; H165 8.09 5.99 19.84", "the saddle": "Ge11 8.76 8.01 15.24; Ge12 11.30 8.00 15.33; Ge23 8.10 5.98 14.08; Ge27 8.11 10.04 14.05; Cl159 6.13 8.23 15.98; Si161 7.42 7.59 18.08; Cl162 8.99 6.95 19.26; Cl163 6.69 9.21 19.03; H164 8.55 7.96 16.94; H165 6.58 6.40 17.94", "the path's end": "Ge11 8.79 7.96 15.36; Ge12 11.28 7.99 15.29; Ge23 8.11 6.02 14.06; Ge27 8.11 9.98 14.16; Cl159 6.13 9.68 17.01; Si161 6.45 8.83 18.85; Cl162 8.36 9.22 19.42; Cl163 5.15 9.63 20.17; H164 8.41 7.86 16.83; H165 6.27 7.38 18.73"}, "run_times": ["relaxations with the learned potential PET-MAD and D3(BJ) (160 atoms): 22 s on 8 vCPUs (AMD EPYC).", "search for the step's paths with the learned potential PET-MAD and D3(BJ) (165 atoms): 1,386 s on 16 vCPUs (Intel Xeon).", "r²SCAN+rVV10 relaxation in our DFT code, with the learned potential PET-MAD choosing the steps, 3 runs (160 to 165 atoms): 173 to 483 s each on 16 vCPUs (AMD EPYC, Intel Xeon).", "r²SCAN+rVV10 single point in our DFT code, with a search for lower electronic states, 6 runs (160 to 165 atoms): 303 to 998 s each on 16 vCPUs (AMD EPYC, Intel Xeon).", "r²SCAN+rVV10 relaxation of a molecule in our DFT code, with the learned potential PET-MAD choosing the steps, 2 runs (5 atoms): 17 to 26 s each on 8 vCPUs (AMD EPYC, Intel Xeon).", "r²SCAN+rVV10 single point of a molecule in our DFT code, with a search for lower electronic states, 2 runs (5 atoms): 21 to 49 s each on 8 vCPUs (AMD EPYC, Intel Xeon).", "r²SCAN+rVV10 search for saddles and their ends in our DFT code, with the learned potential PET-MAD choosing the steps (165 atoms): 2,369 s on 16 vCPUs (AMD EPYC).", "rev-vdW-DF2 single point of a molecule in our DFT code, with a search for lower electronic states, 2 runs (5 atoms): 11 to 20 s each on 8 vCPUs (AMD EPYC, Intel Xeon).", "RPBE single point of a molecule in our DFT code, with a search for lower electronic states, 2 runs (5 atoms): 7 to 10 s each on 8 vCPUs (AMD EPYC, Intel Xeon).", "HSE06-D3(BJ) single point of a molecule in our DFT code, with a search for lower electronic states, 2 runs (5 atoms): 16 to 24 s each on 8 vCPUs (AMD EPYC, Intel Xeon).", "ωB97M-V single point of a molecule in our DFT code, with a search for lower electronic states, 2 runs (5 atoms): 42 to 114 s each on 8 vCPUs (AMD EPYC, Intel Xeon).", "rev-vdW-DF2 single point in our DFT code, with a search for lower electronic states (160 atoms): 282 s on 16 vCPUs (AMD EPYC).", "RPBE single point in our DFT code, with a search for lower electronic states (160 atoms): 252 s on 16 vCPUs (AMD EPYC).", "HSE06-D3(BJ) single point in our DFT code, with a search for lower electronic states (160 atoms): 41 s on one H200.", "ωB97M-V single point in our DFT code, with a search for lower electronic states (160 atoms): 140 s on one H200.", "rev-vdW-DF2 single points on 4 structures in our DFT code, with a search for lower electronic states (165 atoms): 3,113 s on 16 vCPUs (Intel Xeon).", "RPBE single points on 4 structures in our DFT code, with a search for lower electronic states (165 atoms): 958 s on 16 vCPUs (AMD EPYC).", "HSE06-D3(BJ) single points on 4 structures in our DFT code, with a search for lower electronic states (165 atoms): 203 s on one H100.", "ωB97M-V single points on 4 structures in our DFT code, with a search for lower electronic states (165 atoms): 12,542 s on 32 vCPUs (AMD EPYC).", "r²SCAN+rVV10 force constants by finite differences in our DFT code, 5 runs (160 to 165 atoms): 1,117 to 3,984 s each on 16 vCPUs (AMD EPYC, Intel Xeon).", "r²SCAN+rVV10 force constants by finite differences in our DFT code, 2 runs (5 atoms): 58 to 158 s each on 8 vCPUs (AMD EPYC, Intel Xeon).", "single points of a molecule or a capped cluster in HSE06-D3(BJ), ωB97M-V, r²SCAN+rVV10, in a triple-zeta basis, in our DFT code, 7 runs (5 to 19 atoms): 3 to 95 s each on 8 vCPUs (AMD EPYC, Intel Xeon).", "CCSD(T) of a molecule or a capped cluster in a triple-zeta basis, with MP2 in a quadruple-zeta one, in our DFT code, 2 runs (14 atoms): 40 to 65 s each on 16 vCPUs (AMD EPYC).", "CCSD(T) of a molecule or a capped cluster in a triple-zeta basis, with MP2 in a quadruple-zeta one, in our DFT code, 2 runs (5 atoms): 5 to 15 s each on 8 vCPUs (AMD EPYC).", "CCSD(T) of a molecule or a capped cluster in a triple-zeta basis, with MP2 in a quadruple-zeta one, in our DFT code, 3 runs (19 atoms): 52 to 99 s each on 32 vCPUs (AMD EPYC)."]}